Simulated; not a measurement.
{"formula": "Y5Ru2Pt", "space_group": "I4/mcm", "property": "Mössbauer parameters", "of": {"nucleus": "99Ru"}, "method": {"name": "r²SCAN", "program": "dft", "known_error": "In our tests its isomer shifts missed 11 measured ones by 0.06 mm/s on average, of a range of 1.9."}, "notes": ["The parameters are for atoms at rest. Velocities are for the γ ray of 89.4 keV. The coupling is eQVzz, for the excited level's tabulated quadrupole moment Q of +231 mb (Stone, IAEA, INDC(NDS)-0833, 2021).", "The hyperfine field rests on the calculated magnetic order, leaves out its orbital and dipolar parts, which can be as large, and isn't given as a value. In our tests on two oxides, with parallel spins, it was 0.9 and 2.9 times the measured one.", "The isomer shift is against Ru metal, from the density at the nucleus by a straight line that is fitted to the measured shifts of 11 sites. Four of those are complex ions, which we calculated in salts of our own choice. We haven't compared this nucleus's calculated couplings with measured ones.", "Spin–orbit coupling is left out, which can move the gradients at and beside Pt. In our tests it moved some heavy elements' by next to nothing, and Bi's in Bi₂Se₃ by over half.", "The gradients are those of the magnetic state, whose order, uneven filling of the orbitals or slight distortion can give a site a gradient or an asymmetry that the structure's symmetry forbids."], "caution": "Some of these results are doubtful; see the notes after them.", "values": {"sites": {"Ru": {"isomer_shift_mm_per_s": 0.24, "quadrupole_coupling_mm_per_s": -0.15, "Vzz_1e21_V_per_m2": -1.87, "asymmetry": 0.28, "Vzz_axis": "at right angles to c (towards a neighbouring Ru)", "contact_hyperfine_field_T": null}}}, "structure": {"cell": {"a": 7.359, "c": 14.07}, "sites": [["Y", "4c", 0, 0, 0], ["Y", "16l", 0.1762, 0.6762, 0.1407], ["Ru", "8h", 0.3779, 0.8779, 0], ["Pt", "4a", 0, 0, 0.25]], "relaxed_in": "r²SCAN", "starting_structure": "a calculated one from the Alexandria database"}, "ground_state": {"method": "r²SCAN", "program": "dft", "energy_above_hull_meV_per_atom": 23, "magnetic_order": "ferromagnetic", "kind_of_order_is_decided_in_this_method": false}, "notes_on_the_results": {"notes": ["At Ru, a coarser mesh of k-points changes the quadrupole coupling by 0.01 mm/s.", "At Ru the calculation gives a contact hyperfine field of +10.4 T, counted as positive along the crystal's net spin moment.", "By Löwdin's projections, Ru's d orbitals hold 7.62 electrons, and dxy + dx²−y² − (dxz + dyz)/2 − dz² is +0.11, with z along the axis of Vzz. These counts move charge from anions to cations, so they compare only between sites with like neighbours, and to about 0.03 electron. A positive imbalance makes Vzz more positive, but uneven p orbitals, which aren't counted, often outweigh it.", "The remaining notes are on the crystal's structure and ground state.", "The magnetic order is undecided, since the lowest states are too close to rank with confidence. DFT often gives a metal weak moments that the real one lacks, so this one's may not be real."]}, "run_times": {"this_property": ["r²SCAN single point with electric field gradients, 2 runs (16 atoms, spin-polarised): 35 s (245 k-points) and 81 s (600 k-points) on 16 vCPUs (AMD EPYC).", "r²SCAN single point (16 atoms, 245 k-points, spin-polarised): 43 s on 16 vCPUs (AMD EPYC).", "Together these used 42 vCPU-minutes."]}}